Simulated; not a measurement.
{"formula": "VAl3", "space_group": "I4/mmm", "property": "vacancy", "of": {"defect": "V vacancy", "charge": 0}, "method": {"name": "r²SCAN supercell, relaxed in a fixed cell", "program": "dft", "known_error": "In 25 pure metals the vacancy's energy was 0.3 eV from the measured one on average and up to 1.1 eV off; no alloy or metallic compound was checked, and of magnetic compounds only two oxides, whose O vacancies were 0.3 and 0.9 eV too high."}, "notes": ["It is in a supercell of 64 atoms that repeats every 10.6 Å.", "In the compound the chemical potential of V is at most its element's, and wherever it is lower, the vacancy costs less by as much."], "caution": "The crystal's structure or ground state is in some doubt; see the notes after the results.", "values": {"formation_energy_with_its_atom_put_in_its_element_eV": 2.18, "the_same_with_no_atom_moved_eV": 2.27, "element_as": "bcc V (space group Im-3m)", "change_of_net_moment_muB": 0.0}, "structure": {"cell": {"a": 3.744, "c": 8.24}, "sites": [["V", "2a", 0, 0, 0], ["Al", "2b", 0, 0, 0.5], ["Al", "4d", 0, 0.5, 0.25]], "relaxed_in": "r²SCAN", "starting_structure": "a calculated one from the Materials Project"}, "ground_state": {"method": "r²SCAN", "program": "dft", "energy_above_hull_meV_per_atom": 0, "magnetic_order": "none"}, "notes_on_the_results": {"notes": ["Relaxing moves the nearest atoms: 12 Al by between 0.07 Å inwards and 0.03 Å outwards.", "A learned potential (PET-OMat) gave DFT its first guess, and found no other low minimum by pushing the atoms around this vacancy.", "The remaining notes are on the crystal's structure and ground state.", "The ground state's bands, in r²SCAN, touch or overlap only slightly, and that functional can close a real gap."]}, "run_times": {"this_property": ["The learned potential PET-OMat, relaxations of a supercell with a vacancy (63 atoms, 1 defect position): 32 s on 16 vCPUs (AMD EPYC).", "r²SCAN relaxation in a fixed cell, 2 runs (16 k-points): 28 s (63 atoms, 3 steps) and 50 s (64 atoms, 4 steps) on 16 vCPUs (AMD EPYC).", "r²SCAN single point, 3 runs (63 atoms): from 45 s (200 k-points) to 74 s (16 k-points, spin-polarised) on 16 vCPUs, summing to 2.8 min.", "r²SCAN single point, 3 runs: from 1 s (4 atoms, 256 k-points) to 23 s (63 atoms, 16 k-points) on 4 vCPUs (AMD EPYC), summing to 29 s.", "Together these used 76 vCPU-minutes.", "Its runs, timed or not, include those on the perfect crystal, but not any shared ones behind its element's energy."]}}